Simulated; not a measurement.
{"series": "Ions by the loss of SMe2 from MCp(CO)(SMe2), in the gas", "what_changes": "the central atom, M", "about": "These values are gathered from the members' own records, and the series may have further members that aren't given here. A pair of members is compared in the methods that have both. The methods disagree on it if two put it in opposite orders, each by more than any stated margin, and it's otherwise too close to tell if one is within that margin. Signs are counted likewise. A percentage is null where the mean size is within the margin. Agreement between methods doesn't show that they're right.", "quantities": [{"quantity": "the threshold at 0 K of dissociative ionisation, in eV", "methods_and_checks": ["A threshold is the least energy that an electron has to bring for the parts at rest, with no barrier or resonance calculated, and a negative one means that the step gives out energy. Single points in PySCF, in a triple-zeta basis with diffuse functions (quadruple zeta for CCSD(T)), on ωB97X-D3(BJ) structures, with a shared spin–orbit shift and, unless the value is vertical, zero-point energy. A member may never have been made. Each ion has the lowest form that any start reached. Other isomers weren't searched for, and may lie lower. The check that follows covers only the members that are marked as within it. On 16 measured thresholds of dissociative ionisation (of halomethanes, three hydrides and three carbonyls), ωB97M-V is off by a mean of 0.25 eV (2.1%), which passes the limit of 3% that was set beforehand, as do its trends."], "members": [{"member": "e⁻ + MnCp(CO)(SMe2) → MnCp(CO)⁺ + Me2S + 2 e⁻", "note": "In the reference determinant of B2GP-PLYP-D3(BJ), MnCp(CO)(SMe2) is a mixture of spins (⟨S²⟩ is 2.57, against 2.00 for a pure triplet), which makes B2GP-PLYP-D3(BJ) less sure.", "ωB97M-V": 6.77, "PBE0-D3(BJ)": 6.85, "r²SCAN-D4": 7.51, "B2GP-PLYP-D3(BJ)": 6.63}, {"member": "e⁻ + CoCp(CO)(SMe2) → CoCp(CO)⁺ + Me2S + 2 e⁻", "note": "The methods disagree on the spin of CoCp(CO)⁺: the doublet is lower in r²SCAN-D4, by up to 0.11 eV. The relaxed CoCp(CO)⁺ is taken as the quartet in every method. The double hybrid lies 0.71 eV outside the other functionals' range for this value. Either side may be wrong, as where one determinant describes a species badly. Its own record has more doubts.", "ωB97M-V": 7.78, "PBE0-D3(BJ)": 7.92, "r²SCAN-D4": 8.7, "B2GP-PLYP-D3(BJ)": 9.4}, {"member": "e⁻ + RhCp(CO)(SMe2) → RhCp(CO)⁺ + Me2S + 2 e⁻", "ωB97M-V": 8.4, "PBE0-D3(BJ)": 8.57, "r²SCAN-D4": 8.72, "B2GP-PLYP-D3(BJ)": 8.87}, {"member": "e⁻ + IrCp(CO)(SMe2) → IrCp(CO)⁺ + Me2S + 2 e⁻", "ωB97M-V": 8.98, "PBE0-D3(BJ)": 9.14, "r²SCAN-D4": 9.23, "B2GP-PLYP-D3(BJ)": 9.38}], "agreement": {"margin": 0.05, "all methods": {"on_each_member's_sign": {"agree": 4, "disagree": 0}, "on_each_pair's_order": {"agree": 4, "disagree": 1, "too_close_to_tell": 1}}, "PBE0-D3(BJ) against ωB97M-V": {"on_each_member's_sign": {"agree": 4, "disagree": 0}, "on_each_pair's_order": {"agree": 6, "disagree": 0}, "mean_difference": 0.137, "mean_absolute_difference_as_percent_of_the_mean_size": 1.7, "mean_absolute_difference_in_changes_between_members_as_percent_of_their_mean_size": 4.0}, "r²SCAN-D4 against ωB97M-V": {"on_each_member's_sign": {"agree": 4, "disagree": 0}, "on_each_pair's_order": {"agree": 5, "disagree": 0, "too_close_to_tell": 1}, "mean_difference": 0.557, "mean_absolute_difference_as_percent_of_the_mean_size": 7.0, "mean_absolute_difference_in_changes_between_members_as_percent_of_their_mean_size": 33.5}, "B2GP-PLYP-D3(BJ) against ωB97M-V": {"on_each_member's_sign": {"agree": 4, "disagree": 0}, "on_each_pair's_order": {"agree": 4, "disagree": 1, "too_close_to_tell": 1}, "mean_difference": 0.587, "mean_absolute_difference_as_percent_of_the_mean_size": 8.2, "mean_absolute_difference_in_changes_between_members_as_percent_of_their_mean_size": 73.8}}}, {"quantity": "the threshold at 0 K of dissociative attachment, with the electron on what remains, in eV", "methods_and_checks": ["A threshold is the least energy that an electron has to bring for the parts at rest, with no barrier or resonance calculated, and a negative one means that the step gives out energy. Single points in PySCF, in a triple-zeta basis with diffuse functions (quadruple zeta for CCSD(T)), on ωB97X-D3(BJ) structures, with a shared spin–orbit shift and, unless the value is vertical, zero-point energy. A member may never have been made. Each ion has the lowest form that any start reached. Other isomers weren't searched for, and may lie lower. Thresholds of attachment aren't checked against measurements."], "members": [{"member": "e⁻ + MnCp(CO)(SMe2) → MnCp(CO)⁻ + Me2S", "note": "In the reference determinant of B2GP-PLYP-D3(BJ), MnCp(CO)(SMe2) is a mixture of spins (⟨S²⟩ is 2.57, against 2.00 for a pure triplet), which makes B2GP-PLYP-D3(BJ) less sure. In ωB97M-V, MnCp(CO)⁻ is a mixture of spins (⟨S²⟩ is 4.41, against 3.75 for a pure quartet), and no energy is corrected for that.", "ωB97M-V": 0.16, "PBE0-D3(BJ)": 0.05, "r²SCAN-D4": 0.21, "B2GP-PLYP-D3(BJ)": 0.32}, {"member": "e⁻ + CoCp(CO)(SMe2) → CoCp(CO)⁻ + Me2S", "note": "The double hybrid lies 1.25 eV outside the other functionals' range for this value. Either side may be wrong, as where one determinant describes a species badly. The triplet of CoCp(CO)(SMe2) lies too close to its singlet to be sure of its spin. Its own record has more doubts.", "ωB97M-V": -0.24, "PBE0-D3(BJ)": -0.16, "r²SCAN-D4": 0.06, "B2GP-PLYP-D3(BJ)": 1.3}, {"member": "e⁻ + RhCp(CO)(SMe2) → RhCp(CO)⁻ + Me2S", "ωB97M-V": 0.22, "PBE0-D3(BJ)": 0.3, "r²SCAN-D4": 0.26, "B2GP-PLYP-D3(BJ)": 0.34}, {"member": "e⁻ + IrCp(CO)(SMe2) → IrCp(CO)⁻ + Me2S", "ωB97M-V": 0.57, "PBE0-D3(BJ)": 0.64, "r²SCAN-D4": 0.54, "B2GP-PLYP-D3(BJ)": 0.68}], "agreement": {"margin": 0.05, "all methods": {"on_each_member's_sign": {"agree": 2, "disagree": 1, "too_close_to_tell": 1}, "on_each_pair's_order": {"agree": 2, "disagree": 3, "too_close_to_tell": 1}}, "PBE0-D3(BJ) against ωB97M-V": {"on_each_member's_sign": {"agree": 3, "disagree": 0, "too_close_to_tell": 1}, "on_each_pair's_order": {"agree": 6, "disagree": 0}, "mean_difference": 0.03, "mean_absolute_difference_as_percent_of_the_mean_size": 28.6, "mean_absolute_difference_in_changes_between_members_as_percent_of_their_mean_size": 23.3}, "r²SCAN-D4 against ωB97M-V": {"on_each_member's_sign": {"agree": 3, "disagree": 1}, "on_each_pair's_order": {"agree": 5, "disagree": 0, "too_close_to_tell": 1}, "mean_difference": 0.09, "mean_absolute_difference_as_percent_of_the_mean_size": 35.3, "mean_absolute_difference_in_changes_between_members_as_percent_of_their_mean_size": 40.2}, "B2GP-PLYP-D3(BJ) against ωB97M-V": {"on_each_member's_sign": {"agree": 3, "disagree": 1}, "on_each_pair's_order": {"agree": 2, "disagree": 3, "too_close_to_tell": 1}, "mean_difference": 0.483, "mean_absolute_difference_as_percent_of_the_mean_size": 162.2, "mean_absolute_difference_in_changes_between_members_as_percent_of_their_mean_size": 173.9}}}]}